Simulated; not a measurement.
{"series": "The (111)[1-10] symmetric tilt boundary in rutile crystals", "what_changes": "the crystal", "about": "These values are gathered from the members' own records, and the series may have further members that aren't given here. A pair of members is compared in the methods that have both. The methods disagree on it if two put it in opposite orders, each by more than any stated margin, and it's otherwise too close to tell if one is within that margin. Signs are counted likewise. A percentage is null where the mean size is within the margin. Agreement between methods doesn't show that they're right.", "quantities": [{"quantity": "the boundary's energy, in J/m²", "methods_and_checks": [{"for": ["IrO2"], "about": "DFT at 0 K in the DFT code, on the lowest form that a search with potentials found, but for any that was set aside. The boundary has the crystal's own composition. The parted faces keep the boundary's repeat, with no larger reconstruction, and may keep part of the boundary. A larger repeat or a further search may find a weaker cut. Our energies of conducting compounds' boundaries have no lab check, as we found no usable measurement."}, {"for": ["SnO2", "TiO2"], "about": "DFT at 0 K in the DFT code, on the lowest form that a search with potentials found, but for any that was set aside. r²SCAN relaxed it, and HSE06 and PBEsol are single points, scaled to their own bulk volumes. The boundary has the crystal's own composition. The parted faces keep the boundary's repeat, with no larger reconstruction, and may keep part of the boundary. A larger repeat or a further search may find a weaker cut. Too few measurements could be compared to pass or fail our energies of oxides' boundaries. The mean error of r²SCAN was 0.83 J/m² for 2 loosely measured polycrystals, MgO and Al₂O₃ (45% of their size). Two or three ordered boundaries stood for each."}], "members": [{"member": "IrO2"}, {"member": "SnO2", "r²SCAN": 1.023, "HSE06": 1.038, "PBEsol": 0.902}, {"member": "TiO2", "note": "In our r²SCAN runs a stack of (101) twins, which is the α-PbO₂ structure, lies below rutile, so a boundary can gain by growing it.", "r²SCAN": 0.684, "HSE06": 0.715, "PBEsol": 0.618}]}, {"quantity": "the work of separation, in J/m²", "methods_and_checks": [{"for": ["IrO2"], "about": "DFT at 0 K in the DFT code, on the lowest form that a search with potentials found, but for any that was set aside. The boundary has the crystal's own composition. The parted faces keep the boundary's repeat, with no larger reconstruction, and may keep part of the boundary. A larger repeat or a further search may find a weaker cut. Our energies of conducting compounds' boundaries have no lab check, as we found no usable measurement."}, {"for": ["SnO2", "TiO2"], "about": "DFT at 0 K in the DFT code, on the lowest form that a search with potentials found, but for any that was set aside. r²SCAN relaxed it, and HSE06 and PBEsol are single points, scaled to their own bulk volumes. The boundary has the crystal's own composition. The parted faces keep the boundary's repeat, with no larger reconstruction, and may keep part of the boundary. A larger repeat or a further search may find a weaker cut. Too few measurements could be compared to pass or fail our energies of oxides' boundaries. The mean error of r²SCAN was 0.83 J/m² for 2 loosely measured polycrystals, MgO and Al₂O₃ (45% of their size). Two or three ordered boundaries stood for each."}], "members": [{"member": "IrO2"}, {"member": "SnO2", "r²SCAN": 3.07, "HSE06": 2.76, "PBEsol": 2.68}, {"member": "TiO2", "note": "In our r²SCAN runs a stack of (101) twins, which is the α-PbO₂ structure, lies below rutile, so a boundary can gain by growing it.", "r²SCAN": 1.97, "HSE06": 1.62, "PBEsol": 1.76}]}, {"quantity": "the excess volume, in Å³/Å²", "methods_and_checks": [{"for": ["IrO2"], "about": "DFT at 0 K in the DFT code, on the lowest form that a search with potentials found, but for any that was set aside. The boundary has the crystal's own composition. The parted faces keep the boundary's repeat, with no larger reconstruction, and may keep part of the boundary. A larger repeat or a further search may find a weaker cut. Our energies of conducting compounds' boundaries have no lab check, as we found no usable measurement."}, {"for": ["SnO2", "TiO2"], "about": "DFT at 0 K in the DFT code, on the lowest form that a search with potentials found, but for any that was set aside. r²SCAN relaxed it, and HSE06 and PBEsol are single points, scaled to their own bulk volumes. The boundary has the crystal's own composition. The parted faces keep the boundary's repeat, with no larger reconstruction, and may keep part of the boundary. A larger repeat or a further search may find a weaker cut. Too few measurements could be compared to pass or fail our energies of oxides' boundaries. The mean error of r²SCAN was 0.83 J/m² for 2 loosely measured polycrystals, MgO and Al₂O₃ (45% of their size). Two or three ordered boundaries stood for each."}], "members": [{"member": "IrO2"}, {"member": "SnO2", "r²SCAN": -0.01}, {"member": "TiO2", "note": "In our r²SCAN runs a stack of (101) twins, which is the α-PbO₂ structure, lies below rutile, so a boundary can gain by growing it.", "r²SCAN": 0.03}]}]}